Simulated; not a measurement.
{"formula": "CaLaY2S4", "space_group": "P2/m", "property": "Bader charges", "method": {"name": "r²SCAN, with Bader's analysis of the density", "program": "our DFT code", "known_error": "In our tests on over 100 crystals, our DFT code's and VASP's mean charges of an element differed by 0.01 e in the median, and by about 0.3 e at most, in perchlorates, where our DFT code's match a calculation with all the electrons."}, "notes": ["A Bader charge is not an oxidation state: in a salt it's usually smaller, and in an alloy it also counts how the atoms share the space.", "Our own script averages the atoms' charges, and gives any maximum of the density on a bond between two like atoms of a non-metal or metalloid to those atoms.", "Electrons between the atoms, as in an electride, count as an atom's unless the density has a maximum there."], "structure": {"cell": {"a": 6.941, "b": 3.975, "c": 6.945, "beta": 109.2}, "sites": [["Ca", "1a", 0, 0, 0], ["La", "1e", 0.5, 0.5, 0], ["Y", "1f", 0, 0.5, 0.5], ["Y", "1g", 0.5, 0, 0.5], ["S", "2m", 0.2376, 0, 0.7356], ["S", "2n", 0.2468, 0.5, 0.2599]], "relaxed_in": "r²SCAN", "starting_structure": "a calculated one from the Alexandria database"}, "values": {"mean_charges_e": {"Ca": 1.44, "La": 1.53, "Y": 1.79, "S": -1.64}, "mean_basin_volumes_Å3": {"Ca": 13.4, "La": 22.2, "Y": 15.5, "S": 28.6}}, "ground_state": {"method": "r²SCAN", "program": "our DFT code", "energy_above_hull_meV_per_atom": 24, "magnetic_order": "none"}, "run_times": {"this_property": ["Our DFT code, r²SCAN single point with Bader charges (8 atoms, 480 k-points): 10 s on 16 vCPUs (AMD EPYC)."]}}